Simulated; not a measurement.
{"series": "NH* → H* + N* on Ir(211)", "what_changes": "the layer that covers the face", "about": "These values are gathered from the members' own records, and the series may have further members that aren't given here. A pair of members is compared in the methods that have both. The methods disagree on it if two put it in opposite orders, each by more than any stated margin, and it's otherwise too close to tell if one is within that margin. Signs are counted likewise. A percentage is null where the mean size is within the margin. Agreement between methods doesn't show that they're right.", "quantities": [{"quantity": "the top above the reactants, in eV", "methods_and_checks": ["Plane-wave PAW DFT. rev-vdW-DF2 made the structures and vibrations, from starts that learned potentials proposed, and r²SCAN+rVV10, optB88-vdW and RPBE are single points on those structures. optB88-vdW is close kin to rev-vdW-DF2, so their agreement shows little. RPBE has no dispersion, so it binds large fragments too weakly, to the slab and to each other. A star marks what is adsorbed. Energies are electronic, with no zero-point energy unless they say so. PET-MAD ran with D3 dispersion. A covered cell keeps its whole layer, and no barrier to getting through that is counted. Against 15 barriers of small molecules on Ru, Rh, Ir and NiAl, derived from measurements (three are those of functionals that match molecular beams, one of them RPBE), the mean absolute error was 0.41 eV (46% of the mean size) in rev-vdW-DF2, 0.50 (55%) in r²SCAN+rVV10, 0.35 (39%) in optB88-vdW and 0.16 (18%) in RPBE. On average rev-vdW-DF2 put the 7 from the gas 0.56 eV (77%) too low, the 5 splittings on the surface 0.29 eV (31%) too low and the 3 recombinations 0.28 eV (22%) too high. In rev-vdW-DF2, 29 differences between them of over 0.2 eV (0.87 on average) were 58% off, and 86% had the right sign. So rev-vdW-DF2 missed our pass mark (0.2 eV and 25%, with differences under 50% off and 85% right in sign). RPBE met it. Trends between faces are barely tested. No measured case had a halogen, a precursor or a large ligand, or was on Mo or a silicide. That check is of clean faces. Among spectators only two values were checked, water's binding among O on Ru and CO's barrier to burning among O on Rh (with 0.44 of a layer, against the measured 0.5), and the mean absolute error was 0.18 eV (20% of the mean size) in rev-vdW-DF2, 0.33 (37%) in r²SCAN+rVV10, 0.18 (21%) in optB88-vdW and 0.27 (30%) in RPBE. These are too few for a pass."], "members": [{"member": "none", "rev-vdW-DF2": 1.17, "r²SCAN+rVV10": 1.15, "optB88-vdW": 1.23, "RPBE": 1.27}, {"member": "NH*, 10 in the cell, or 9.1 a nm²", "note": "Its own record lists doubts. ", "rev-vdW-DF2": 1.18, "r²SCAN+rVV10": 1.25, "optB88-vdW": 1.21, "RPBE": 1.31}], "agreement": {"margin": 0.05, "all methods but RPBE": {"on_each_member's_sign": {"agree": 2, "disagree": 0}, "on_each_pair's_order": {"agree": 0, "disagree": 0, "too_close_to_tell": 1}}, "all methods": {"on_each_member's_sign": {"agree": 2, "disagree": 0}, "on_each_pair's_order": {"agree": 0, "disagree": 0, "too_close_to_tell": 1}}, "r²SCAN+rVV10 against rev-vdW-DF2": {"on_each_member's_sign": {"agree": 2, "disagree": 0}, "on_each_pair's_order": {"agree": 0, "disagree": 0, "too_close_to_tell": 1}, "mean_difference": 0.025, "mean_absolute_difference_as_percent_of_the_mean_size": 3.8, "mean_absolute_difference_in_changes_between_members_as_percent_of_their_mean_size": null}, "optB88-vdW against rev-vdW-DF2": {"on_each_member's_sign": {"agree": 2, "disagree": 0}, "on_each_pair's_order": {"agree": 0, "disagree": 0, "too_close_to_tell": 1}, "mean_difference": 0.045, "mean_absolute_difference_as_percent_of_the_mean_size": 3.8, "mean_absolute_difference_in_changes_between_members_as_percent_of_their_mean_size": null}, "RPBE against rev-vdW-DF2": {"on_each_member's_sign": {"agree": 2, "disagree": 0}, "on_each_pair's_order": {"agree": 0, "disagree": 0, "too_close_to_tell": 1}, "mean_difference": 0.115, "mean_absolute_difference_as_percent_of_the_mean_size": 9.8, "mean_absolute_difference_in_changes_between_members_as_percent_of_their_mean_size": null}}}]}